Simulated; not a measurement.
{"material": "amorphous Al₆₇B₃₃ oxide", "family": "silicate glasses and oxynitrides", "design": {"base": "Al", "second": "B", "second_percent": 33, "third": null, "third_percent": 0, "fourth": null, "fourth_percent": 0, "nitrogen": 0}, "nominal_atomic_percent": {"Al": 26.8, "B": 13.2, "O": 60.0}, "method": "One cell of this glass, which learned potentials quenched from the melt and DFT then relaxed. One cell's values scatter about the glass's. Springs kept the hot anions from pairing. So fast a quench leaves more disorder than a real glass has, and the composition may really crystallise or unmix. VASP then calculated the cells in r²SCAN+rVV10 at one k-point, without spin. A cell counts as relaxed if no force is over 0.15 eV/Å. A learned potential proposes how the ions follow a strain or a field, and directions in which it slides are pinned. That can leave one cell's modulus a fifth too high. The moduli are Voigt's averages, an upper bound. Neighbours are counted within 1.32 times the cation's usual distance to its three nearest anions, and their means are over the cations. The mean bond length averages each kind of bond's median. The formation energy is from the elements' crystals and molecules, whose runs had their own cutoff and k-meshes, with no correction. The electrons' responses are plain r²SCAN's. The spectrum is of independent electrons on a finer mesh, with the empty bands raised by HSE06's shift. Tauc's line is fitted where α is 30,000 to 200,000 per cm, and no gap is given where it ends well below the cells' lowest transitions. The index is at 633 nm, from ε∞ in a finite field, with that spectrum's dispersion.", "check_against_measurements": {"summary": "Against measurements on dense films and bulk glasses of oxides and oxynitrides, this method's mean error, and its root-mean-square error in a change, were: density 1% low and 5% (45 cases); Young's modulus 18% low and 21% (29 cases); index 1% high and 3% (34 cases); dielectric constant κ 3% low and 37% (76 cases); Tauc gap 13% low and 23% (31 cases, and 1 with no value). Over amorphous materials of all sorts, they were 1% high and 2% for 50 bond lengths, and 1% high and 13% for 53 coordination numbers. No formation energy or thermal conductivity was compared.", "properties": {"density": {"bar": "met", "least_change_taken_as_resolved": "12%"}, "Young's modulus": {"bar": "missed, with an error in a change of 21% (23% among films), against a bar of 11% and 64% for predicting no change", "least_change_taken_as_resolved": "26%"}, "refractive index": {"bar": "missed, with an error in a change of 4.1% among films, against a bar of 3.5% and 19% for predicting no change", "least_change_taken_as_resolved": "7%"}, "dielectric constant κ": {"bar": "missed, with an error in a change of 37% (45% among films), against a bar of 15% and 90% for predicting no change", "least_change_taken_as_resolved": "45%"}, "Tauc gap": {"bar": "missed, with an error in a change of 23%, against a bar of 9% and 39% for predicting no change", "least_change_taken_as_resolved": "26%"}, "mean bond length": {"bar": "missed, with an error in a change of 2.7% among films, against a bar of 2% and 22% for predicting no change", "least_change_taken_as_resolved": "4%"}, "mean coordination number": {"bar": "missed, with an error in a change of 13% (15% among films), against a bar of 10% and 69% for predicting no change", "least_change_taken_as_resolved": "17%"}}}, "atoms_in_the_cell": {"Al": 27, "B": 13, "O": 60}, "density_g_per_cm3": 2.719, "youngs_modulus_gpa": 105.235, "mean_coordination": 3.95, "mean_bond_length_angstrom": 1.687, "formation_energy_ev_per_atom": -2.974, "static_dielectric_constant": 6.595, "refractive_index": 1.606, "tauc_gap_ev": 6.177, "bulk_modulus_gpa": 80.869, "shear_modulus_gpa": 41.008, "electronic_dielectric_constant": 2.544, "hse06_gap_between_levels_at_gamma_ev": 5.712, "failures": [], "structure_from_the_learned_potential": {"cubic_cell_side_angstrom": 10.391, "positions_angstrom": {"Al": [[6.565, 6.138, 0.662], [7.146, 7.654, 6.968], [9.304, 9.601, 1.376], [0.019, 8.236, 3.994], [3.685, 1.831, 4.018], [9.83, 0.448, 6.128], [6.531, 8.749, 1.256], [3.934, 7.423, 7.9], [4.996, 2.207, 0.821], [8.932, 2.91, 4.618], [7.647, 0.126, 8.425], [2.398, 7.011, 4.196], [4.918, 8.303, 5.626], [1.205, 6.713, 8.617], [8.247, 1.968, 0.383], [0.089, 2.26, 2.047], [0.059, 9.543, 8.846], [0.94, 5.607, 1.995], [6.479, 1.648, 2.997], [8.525, 5.96, 4.931], [5.4, 6.266, 3.46], [2.633, 4.7, 6.562], [1.797, 9.114, 6.52], [7.099, 3.271, 8.345], [1.856, 9.93, 2.136], [7.843, 9.171, 4.186], [6.762, 1.275, 5.859]], "B": [[8.912, 5.584, 7.791], [8.963, 4.65, 0.999], [3.516, 9.576, 3.738], [2.853, 4.713, 0.44], [7.99, 8.566, 9.702], [5.042, 4.31, 9.989], [2.793, 8.206, 10.254], [5.072, 3.068, 6.235], [6.49, 4.332, 3.69], [1.827, 4.016, 4.022], [4.126, 10.128, 0.679], [1.73, 3.571, 8.937], [1.407, 1.295, 10.32]], "O": [[5.746, 3.246, 9.545], [1.677, 7.467, 10.19], [9.831, 1.929, 3.571], [7.85, 9.218, 2.343], [8.333, 6.352, 6.691], [4.93, 2.013, 5.322], [1.053, 4.004, 2.863], [6.516, 0.165, 7.133], [10.137, 5.866, 8.238], [9.406, 0.914, 1.09], [4.217, 6.91, 4.567], [7.307, 9.834, 10.112], [1.731, 3.612, 7.613], [3.511, 8.703, 6.726], [5.467, 7.219, 7.123], [5.925, 7.112, 2.032], [9.36, 3.296, 0.978], [9.419, 8.774, 10.143], [9.404, 9.602, 4.916], [6.353, 2.929, 6.78], [1.423, 2.544, 9.78], [0.966, 6.839, 3.158], [7.857, 8.474, 8.3], [4.077, 0.932, 0.079], [2.107, 5.164, 4.846], [2.891, 9.346, 0.734], [6.873, 5.511, 4.343], [2.849, 8.546, 3.146], [5.354, 4.543, 2.991], [7.187, 3.143, 3.814], [9.348, 0.056, 7.828], [5.119, 9.696, 1.456], [6.742, 8.319, 5.341], [7.327, 7.573, 0.088], [4.763, 1.984, 2.633], [1.5, 1.266, 1.366], [2.434, 2.905, 4.447], [6.971, 0.492, 4.209], [7.876, 1.874, 9.065], [4.578, 9.627, 4.509], [5.329, 5.597, 9.93], [1.34, 8.029, 5.217], [7.62, 4.829, 0.995], [8.103, 4.654, 8.341], [1.156, 0.289, 6.282], [6.743, 1.903, 1.268], [2.643, 6.22, 7.562], [8.574, 1.771, 5.925], [2.083, 4.745, 9.683], [2.641, 5.477, 1.482], [2.836, 0.375, 3.43], [9.398, 4.511, 4.928], [1.161, 0.178, 9.666], [0.958, 8.369, 7.911], [8.844, 7.402, 4.032], [4.256, 4.059, 6.524], [3.979, 3.802, 0.403], [0.265, 9.282, 2.463], [3.903, 8.043, 9.508], [9.888, 5.61, 1.064]]}}, "structure_relaxed_by_dft": {"cubic_cell_side_angstrom": 10.376, "positions_angstrom": {"Al": [[6.539, 6.135, 0.663], [7.148, 7.64, 6.951], [9.293, 9.591, 1.389], [0.019, 8.225, 4.0], [3.676, 1.831, 4.002], [9.818, 0.443, 6.125], [6.514, 8.746, 1.246], [3.942, 7.415, 7.907], [4.994, 2.213, 0.806], [8.925, 2.893, 4.614], [7.63, 0.118, 8.41], [2.391, 6.997, 4.188], [4.915, 8.292, 5.633], [1.216, 6.692, 8.626], [8.24, 1.96, 0.374], [0.097, 2.278, 2.045], [0.065, 9.526, 8.845], [0.935, 5.622, 1.972], [6.465, 1.637, 2.985], [8.524, 5.944, 4.917], [5.396, 6.259, 3.467], [2.635, 4.707, 6.548], [1.801, 9.101, 6.522], [7.097, 3.263, 8.324], [1.848, 9.927, 2.148], [7.83, 9.151, 4.175], [6.746, 1.263, 5.843]], "B": [[8.908, 5.575, 7.782], [8.939, 4.652, 0.996], [3.521, 9.547, 3.731], [2.855, 4.715, 0.447], [7.987, 8.54, 9.689], [5.031, 4.306, 9.954], [2.786, 8.195, 10.266], [5.062, 3.067, 6.22], [6.48, 4.316, 3.686], [1.804, 4.014, 3.999], [4.113, 10.125, 0.671], [1.726, 3.58, 8.92], [1.408, 1.301, 10.301]], "O": [[5.737, 3.24, 9.515], [1.674, 7.441, 10.204], [9.834, 1.916, 3.571], [7.834, 9.205, 2.338], [8.332, 6.338, 6.671], [4.914, 2.008, 5.307], [1.027, 4.008, 2.835], [6.504, 0.144, 7.114], [10.136, 5.855, 8.225], [9.398, 0.912, 1.088], [4.208, 6.895, 4.579], [7.285, 9.818, 10.094], [1.725, 3.621, 7.592], [3.512, 8.694, 6.736], [5.47, 7.21, 7.126], [5.898, 7.11, 2.032], [9.338, 3.294, 0.974], [9.412, 8.767, 10.143], [9.384, 9.584, 4.918], [6.344, 2.915, 6.767], [1.419, 2.559, 9.773], [0.948, 6.83, 3.159], [7.859, 8.443, 8.287], [4.07, 0.94, 0.058], [2.094, 5.162, 4.832], [2.873, 9.347, 0.744], [6.872, 5.501, 4.333], [2.844, 8.52, 3.138], [5.334, 4.533, 2.998], [7.181, 3.124, 3.807], [9.334, 0.043, 7.822], [5.104, 9.692, 1.455], [6.734, 8.292, 5.322], [7.316, 7.557, 0.096], [4.752, 1.976, 2.616], [1.497, 1.27, 1.366], [2.419, 2.902, 4.41], [6.96, 0.483, 4.197], [7.871, 1.866, 9.043], [4.583, 9.603, 4.506], [5.312, 5.597, 9.903], [1.343, 8.02, 5.218], [7.593, 4.832, 1.023], [8.081, 4.657, 8.338], [1.161, 0.291, 6.269], [6.738, 1.902, 1.26], [2.652, 6.217, 7.56], [8.561, 1.759, 5.922], [2.082, 4.758, 9.67], [2.646, 5.479, 1.492], [2.835, 0.369, 3.43], [9.394, 4.492, 4.928], [1.17, 0.19, 9.632], [0.97, 8.352, 7.917], [8.83, 7.389, 4.019], [4.255, 4.071, 6.499], [3.973, 3.798, 0.396], [0.263, 9.272, 2.476], [3.899, 8.04, 9.514], [9.873, 5.609, 1.035]]}}, "run_times": ["melt and quench on the learned potential PET-MAD-S 1.6 (with VASP's single points, to correct its pressure), 6 runs (100 atoms): 5,980 to 6,864 s each on 4 vCPUs (AMD EPYC).", "r²SCAN+rVV10 relaxation in VASP, 6 runs (100 atoms): 182 to 390 s each on 16 vCPUs (AMD EPYC, Intel Xeon).", "r²SCAN response to a field in VASP, 4 runs (100 atoms): 573 to 1,222 s each on 16 vCPUs (AMD EPYC, Intel Xeon).", "r²SCAN+rVV10 force constants in VASP, 4 runs (100 atoms): 422 to 550 s each on 16 vCPUs (AMD EPYC).", "r²SCAN+rVV10 elastic constants in VASP, 6 runs (100 atoms): 522 to 1,308 s each on 16 vCPUs (AMD EPYC, Intel Xeon).", "HSE06 levels in VASP, 4 runs (100 atoms): 81 to 898 s each on 16 vCPUs (AMD EPYC, Intel Xeon).", "r²SCAN optical spectrum in VASP, 4 runs (100 atoms): 293 to 679 s each on 16 vCPUs (AMD EPYC)."]}